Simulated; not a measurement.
{"title": "F• breaking the Si–O back bond of (*O)₂SiF₂, from the Si side, on α-quartz SiO₂(0001) with 9.7 F per nm²", "sort": "a radical's attack on a back bond", "process": "chemical etching, by neutral molecules or atoms in a vacuum, with no ions, light or solvent", "equation": "(*O)₂SiF₂ + F(g) → (*O)SiF₃ + *O•", "notation": "A star marks an atom that is bound to the rest of the solid, a dot a dangling bond, and (g) one molecule or atom in the gas.", "surface": "α-quartz SiO₂(0001) with 9.7 F per nm².", "molecules": ["F, fluorine atom"], "series": [{"series": "A radical breaks one of a surface atom's bonds (the surface: α-quartz SiO₂(0001) with 9.7 F per nm²; the site: 1; the bond: to *O (a back bond); the atom's end groups: F₂; the atom's bonds to the solid: 2; the atom that the radical attacks: the reacting one)", "what_changes": "the etchant", "here": "F"}, {"series": "A radical breaks one of a surface atom's bonds (the etchant: F; the atom's end groups: F₂; the atom's bonds to the solid: 2; the atom that the radical attacks: the reacting one; the kind of bond: one to the solid)", "what_changes": "the surface and its site", "here": "α-quartz SiO₂(0001) with 9.7 F per nm²; site 1; (*O)₂SiF₂; bond to *O (a back bond)"}, {"series": "A radical breaks one of a surface atom's bonds (the etchant: F; the surface: α-quartz SiO₂(0001) with 9.7 F per nm²; the site: 1; the atom's end groups at first: F₂; the atom that the radical attacks: the reacting one; the kind of bond: one to the solid; the earlier steps' gas: HF)", "what_changes": "the number of earlier steps on that atom", "here": "0, (*O)₂SiF₂, bond to *O (a back bond)"}], "method": {"slab": "The slab was cut from the bulk crystal, with five planes of Si. Its lowest layers are held at the bulk's places, and their cut bonds are capped with OH. Its top was annealed with the learned potential PET-MAD-S 1.6, and r²SCAN+rVV10 then chose among several forms. For this record DFT relaxed all but the 56 held atoms of the slab's 133 (Si₃₅H₁₄O₇₀F₁₄), in a periodic cell of 12.88 by 12.88 Å at 120° (1.44 nm²) that is 25 Å high.", "dft": "Plane-wave PAW DFT, with a cutoff of 570 eV (around which the plane waves fade out), the Γ point alone, Gaussian smearing of 0.01 eV and a dipole correction. Each gas is one molecule in a box, at the same cutoff. Structures were converged on r²SCAN+rVV10's own forces, to 0.03 eV/Å unless a doubt says otherwise, by our optimiser, in which a learned potential only chooses the next point. Each energy is then a single point with a search for lower electronic states, magnetic ones included. The values in HSE06-D3(BJ), rev-vdW-DF2, RPBE and ωB97M-V are such single points on r²SCAN+rVV10's structures, and not those methods' own minima or saddles. RPBE has no dispersion term, so can put a state that dispersion binds, as it does a large adsorbed molecule, far too high.", "search": "Paths were searched with the potential PET-MAD (PET-MAD-S 1.6, learned from r²SCAN without spin), with D3(BJ) added. From 2 choices of reacting atoms it relaxed 97 poses with the bonds half made, tried to climb from 5 of them to saddles, and drove the bonds from 10 other starts, and found 10 paths, repeats included. The lowest paths, if any, were then tried in DFT. Each saddle has a negative curvature in DFT, and was followed down on both sides. A lower path, or another reaction altogether, may exist. Any barrier between the gas and the path's start wasn't searched for in DFT. Beside those counts, a second search from 23 new starts, with another learned potential, offered DFT two further paths. Paths that begin after some other reaction were refused. The lowest product was also sought by a second search, from new starts. Products with no other broken bond were also sought from every side of the bond. In a further try DFT led the etchant to the bond along 5 open lines, which PET-MAD had helped to choose. On a line, one of the etchant's atoms was held near points 0.2 Å apart while the rest relaxed roughly, and was then let go. Saddles were sought freely from the humps of any line that ended as asked. Of 5 starts, 5 gave the step's new bonds with no other change, and none took the etchant to another atom or bond. ", "clusters": "A value “on a cluster” is the slab's in ωB97M-V, plus the named method's less ωB97M-V's on H4F3O2Si2, which is cut from each structure around the reacting atoms, with H on its 4 cut bonds. A gas is its own cluster. Those runs are the DFT code's, all-electron and scalar-relativistic, with the functionals in x2c-TZVPPall with added diffuse functions, and with no counterpoise correction. CCSD(T) is on restricted Hartree–Fock orbitals, with a frozen core and frozen natural orbitals, in x2c-TZVPPall, and MP2 adds the step to x2c-QZVPPall with diffuse functions, without extrapolating. Whatever the cluster leaves out, such as most of a molecule's binding by dispersion, stays the hybrid's. As a test of the cut, the change from r²SCAN+rVV10 to ωB97M-V in the reaction energy differs by 0.01 eV between cluster and slab, or 1% of that value.", "zero_point_terms": "They are harmonic, from the vibrations of 7 atoms at and around the reacting bonds, with all the others held.", "warnings": "The optimiser's points go through the program's interface for dynamics, which can warn of a trajectory's energy whenever the search jumps to an unrelated structure. A real change of electronic state at a given structure shows against its single point, and is then listed as a doubt."}, "known_errors": ["For five abstractions of H from silanes and germane by H or Br atoms in the gas, whose measured activation energies are 0.03 to 0.22 eV, r²SCAN+rVV10 and HSE06-D3(BJ) gave no barrier, and CCSD(T) on r²SCAN+rVV10's paths was 67% too low, so all missed our mark. The highest step of one atom's removal didn't predict the measured activation energies of eight whole etches of Si and SiO₂, and missed our mark. Three of those, all by halogens or their atoms, had a stage for which no path to a stable product was found, and the other five were off by 0.8 eV on average (about 80%).", "In a random 44 steps with a whole barrier, a harder search from another seed moved that by a mean 0.04 eV (3%), and lowered no highest saddle by over 0.05 eV, but in two it found only a barrier 0.3 or 0.5 eV (5 or 48%) higher. Of eight with a partial or stray path, it lowered one by 1.05 eV (75% of those barriers' mean). Of 11 with no barrier, it gave a saddle in one. ", "Energies are electronic ones, extrapolated to no smearing, with no zero-point, thermal or entropy terms and no spin–orbit coupling. They hold for this slab and coverage, and the slab's size wasn't varied for this case.", "A radical's barrier depends on the side from which it comes, and even a harder search can miss the best side. "], "doubts": ["Semilocal DFT spreads an unpaired electron too widely, which usually lowers a radical's barriers, and can remove them.", "Some of these results are doubtful; see the notes after them."], "reacting_bonds": {"mechanism_searched": "The radical binds to the reacting Si atom, and the bond parts. An attack on the bond's other atom is another step.", "site_and_mechanism": "directly", "bonds_to_form": ["Si85–F134"], "bonds_to_break": ["Si85–O77"]}, "outcome": "One saddle was found on the path. A free etchant may well be drawn to another atom first. ", "values": [{"quantity": "barrier, for a part of the step", "definition": "The energy of the saddle less that of the path's start. That minimum lies above the reactants apart in CCSD(T) on a cluster, so there the rise from the gas is larger.", "eV": {"r²SCAN+rVV10": 0.03, "CCSD(T) on a cluster": 0.21, "HSE06-D3(BJ)": 0.08, "rev-vdW-DF2": -0.04, "RPBE": -0.04, "ωB97M-V": 0.11}, "agreement": "The slab's 4 methods with dispersion disagree on the sign, and span 0.15 eV.", "zero_point_term_to_add_eV": {"r²SCAN+rVV10": -0.01}}, {"quantity": "saddle's energy from the gas, for a part of the step", "definition": "The energy of the saddle less that of the reactants apart. It's negative where the saddle lies below the gas's level.", "eV": {"r²SCAN+rVV10": -0.3, "CCSD(T) on a cluster": 0.34, "HSE06-D3(BJ)": 0.03, "rev-vdW-DF2": -0.51, "RPBE": -0.14, "ωB97M-V": 0.05}, "agreement": "The slab's 4 methods with dispersion disagree on the sign, and span 0.56 eV, or 187% of r²SCAN+rVV10's value. RPBE, without dispersion, has the same sign as r²SCAN+rVV10. CCSD(T) on a cluster has the opposite sign to r²SCAN+rVV10.", "zero_point_term_to_add_eV": {"r²SCAN+rVV10": 0.01}}, {"quantity": "reverse barrier, for a part of the step", "definition": "The energy of the saddle less that of the path's end.", "eV": {"r²SCAN+rVV10": 0.65, "CCSD(T) on a cluster": 0.99, "HSE06-D3(BJ)": 0.71, "rev-vdW-DF2": 0.53, "RPBE": 0.67, "ωB97M-V": 0.8}, "agreement": "The slab's 4 methods with dispersion span 0.27 eV, or 42% of r²SCAN+rVV10's value.", "zero_point_term_to_add_eV": {"r²SCAN+rVV10": 0.0}}, {"quantity": "largest rise, for a part of the step", "definition": "Each method's own largest rise from one state to a later one, between the reactants and the products, among the states that it calculated. In r²SCAN+rVV10 it's from the path's start to the saddle.", "eV": {"r²SCAN+rVV10": 0.03, "CCSD(T) on a cluster": 0.34, "HSE06-D3(BJ)": 0.08, "rev-vdW-DF2": 0.0, "RPBE": 0.0, "ωB97M-V": 0.11}, "agreement": "The slab's 4 methods with dispersion span 0.11 eV.", "zero_point_term_to_add_eV": {"r²SCAN+rVV10": -0.01}}, {"quantity": "adsorption energy", "definition": "The energy of the path's start less that of the reactants apart. It's negative where the gas binds, before it reacts. Only places near the reacting sites were searched.", "eV": {"r²SCAN+rVV10": -0.33, "CCSD(T) on a cluster": 0.13, "HSE06-D3(BJ)": -0.05, "rev-vdW-DF2": -0.47, "RPBE": -0.09, "ωB97M-V": -0.06}, "agreement": "The slab's 4 methods with dispersion agree on the sign, and span 0.42 eV, or 127% of r²SCAN+rVV10's value. RPBE, without dispersion, has the same sign as r²SCAN+rVV10. CCSD(T) on a cluster has the opposite sign to r²SCAN+rVV10.", "zero_point_term_to_add_eV": {"r²SCAN+rVV10": 0.02}}, {"quantity": "reaction energy", "definition": "The energy of the path's end less that of the reactants apart. It's negative where the step releases energy. The product is the minimum in which this path ends, and may not be the lowest.", "eV": {"r²SCAN+rVV10": -0.95, "CCSD(T) on a cluster": -0.66, "HSE06-D3(BJ)": -0.68, "rev-vdW-DF2": -1.04, "RPBE": -0.8, "ωB97M-V": -0.74}, "agreement": "The slab's 4 methods with dispersion agree on the sign, and span 0.36 eV, or 38% of r²SCAN+rVV10's value. RPBE, without dispersion, has the same sign as r²SCAN+rVV10.", "zero_point_term_to_add_eV": {"r²SCAN+rVV10": 0.02}}], "notes": ["Where two minima follow each other on the path, the saddle between them wasn't located. They can differ in conformation or in bonding.", "A separate search over sites and conformers found no product of this equation alone that lies more than 0.05 eV below this path's.", "No rate is given, since the barrier or the vibrations that were calculated don't support one.", "CCSD(T) on a cluster gave no energy for intermediate 1. Its largest single excitations are too strong for one reference to be trusted."], "states": {"about": "All of these are r²SCAN+rVV10's, unless a key names another method. An atom's number is its place in the cell, and a bonded neighbour is any atom within about 1.3 times the sum of the covalent radii, which at a saddle can be a mere contact. Energies count from the surface before the step, with any arriving gas far away. An imaginary wavenumber is from DFT's curvature along a direction that the optimiser's model gave, so its size is a lower limit. Atoms' moments are Hirshfeld's. A slab's gap and edges are those of the whole thin slab at its k-points, surface states and underside included, so they aren't the material's own. The dipole is the whole cell's, and is positive where its positive end is on top.", "in_order": [{"state": "the surface before the step", "is": "a minimum", "lengths_Å": {"Si85–O77": 1.61}, "bonded_neighbours_Å": {"O77": "Si85 1.61, Si70 1.61", "Si85": "F120 1.56, F133 1.57, O78 1.60, O77 1.61"}, "bader_charges_e": {"O77": -1.68, "Si85": 3.38}, "gap_eV": {"r²SCAN+rVV10": 6.58, "HSE06-D3(BJ)": 7.76}, "band_edges_from_the_vacuum_eV": {"r²SCAN+rVV10": {"highest_filled": -9.36, "lowest_empty": -2.78}, "HSE06-D3(BJ)": {"highest_filled": -10.32, "lowest_empty": -2.56}}, "dipole_e_Å": -0.82, "angles_deg": {"Si85–O77–Si70": 139}}, {"state": "the arriving gas", "is": "an atom of F", "bonded_neighbours_Å": {"F134": "none"}, "bader_charges_e": {"F134": 0.0}, "moments_muB": {"molecule": 1.0, "F134": 1.0}}, {"state": "the path's start", "is": "a minimum", "energy_eV": -0.33, "lengths_Å": {"Si85–F134": 2.62, "Si85–O77": 1.61}, "bonded_neighbours_Å": {"O77": "Si85 1.61, Si70 1.61", "Si85": "F120 1.56, F133 1.57, O77 1.61, O78 1.62", "F134": "none"}, "bader_charges_e": {"O77": -1.67, "Si85": 3.38, "F134": -0.21}, "moments_muB": {"cell": 1.0, "F134": 0.76, "O78": 0.21}, "gap_eV": {"r²SCAN+rVV10": 2.11, "HSE06-D3(BJ)": 3.75}, "dipole_e_Å": -0.93}, {"state": "the saddle", "is": "a saddle", "energy_eV": -0.3, "lengths_Å": {"Si85–F134": 2.21, "Si85–O77": 1.63}, "angles_deg": {"O77–Si85–F134": 159}, "imaginary_wavenumber_per_cm": 128, "bonded_neighbours_Å": {"O77": "Si70 1.61, Si85 1.63", "Si85": "F120 1.56, F133 1.57, F134 2.21, O77 1.63, O78 1.63", "F134": "Si85 2.21"}, "bader_charges_e": {"O77": -1.67, "Si85": 3.38, "F134": -0.29}, "moments_muB": {"cell": 1.0, "F134": 0.66, "O78": 0.29}, "gap_eV": {"r²SCAN+rVV10": 1.86, "HSE06-D3(BJ)": 3.42}, "dipole_e_Å": -0.93}, {"state": "intermediate 1", "is": "a minimum", "energy_eV": -0.7, "lengths_Å": {"Si85–F134": 1.6, "Si85–O77": 1.88}, "bonded_neighbours_Å": {"O77": "Si70 1.66, Si85 1.88", "Si85": "F133 1.59, F120 1.59, F134 1.60, O78 1.67, O77 1.88", "F134": "Si85 1.60"}, "bader_charges_e": {"O77": -1.17, "Si85": 3.4, "F134": -0.84}, "moments_muB": {"cell": 1.0, "O77": 0.55, "O78": 0.27}, "gap_eV": {"r²SCAN+rVV10": 1.26, "HSE06-D3(BJ)": 2.49}, "dipole_e_Å": -1.05}, {"state": "the path's end", "is": "a minimum", "energy_eV": -0.95, "lengths_Å": {"Si85–F134": 1.56, "Si85–O77": 2.78}, "bonded_neighbours_Å": {"O77": "Si70 1.65", "Si85": "F134 1.56, F120 1.57, F133 1.57, O78 1.59", "F134": "Si85 1.56"}, "bader_charges_e": {"O77": -0.9, "Si85": 3.39, "F134": -0.85}, "moments_muB": {"cell": 1.0, "O77": 0.83}, "gap_eV": {"r²SCAN+rVV10": 1.88, "HSE06-D3(BJ)": 3.51}, "dipole_e_Å": -0.83}]}, "structures": {"about": "Positions in Å of the reacting groups and the atoms that hold them, with the vacuum along +z. The minima and saddles are r²SCAN+rVV10's. The slab is periodic in its plane, so two bonded atoms may be printed a cell apart.", "the path's start": "Si70 -6.03 8.91 12.48; O77 -5.06 10.05 13.09; O78 -2.78 11.06 13.64; Si85 -4.00 10.22 14.29; F120 -4.71 10.92 15.49; F133 -3.44 8.83 14.75; F134 -1.99 11.39 15.50", "the saddle": "Si70 -6.01 8.92 12.50; O77 -5.05 10.04 13.12; O78 -2.81 11.00 13.54; Si85 -4.00 10.23 14.35; F120 -4.80 10.95 15.47; F133 -3.51 8.80 14.78; F134 -2.26 11.01 15.46", "the path's end": "Si70 -6.03 8.95 12.44; O77 -4.95 10.13 12.84; O78 -2.58 11.20 13.76; Si85 -3.23 10.43 15.00; F120 -4.74 10.77 15.24; F133 -3.09 8.88 14.80; F134 -2.47 10.84 16.30"}, "notes_on_the_results": {"doubts": ["Its highest filled level lies at its back.", "Si85–O77 parted between intermediate 1 and the path's end, where no saddle was located, so the saddles given are those of other parts of the step.", "On a stretch with no located saddle, a chain of DFT points rose 0.09 eV further than to any saddle that is given, so a higher saddle may lie there."]}, "run_times": ["search for the step's paths with the learned potential PET-MAD and D3(BJ) (134 atoms): 2,712 s on 16 vCPUs (AMD EPYC).", "starts for a second search with the learned potential PET-MAD and D3(BJ) (134 atoms): 310 s on 8 vCPUs (AMD EPYC).", "searches for saddles and their ends with a learned potential, and not DFT (134 atoms): 111 s on one shared H100.", "single points on a second search's paths with the learned potential PET-MAD and D3(BJ) (134 atoms): 45 s on 4 vCPUs (Intel Xeon).", "r²SCAN+rVV10 relaxation, with the learned potential PET-MAD choosing the steps, 6 runs (133 to 134 atoms): 39 to 870 s each on 16 vCPUs (AMD EPYC, AMD EPYC 9755, Intel Xeon).", "r²SCAN+rVV10 single point, with a search for lower electronic states, 16 runs (133 to 134 atoms): 110 to 308 s each on 16 vCPUs (AMD EPYC, Intel Xeon).", "r²SCAN+rVV10 relaxation of a molecule in the DFT code, with the learned potential PET-MAD choosing the steps (1 atoms): 19 s on 8 vCPUs (AMD EPYC).", "r²SCAN+rVV10 single point of a molecule in the DFT code, with a search for lower electronic states (1 atoms): 22 s on 8 vCPUs (AMD EPYC).", "r²SCAN+rVV10 search for saddles and their ends in the DFT code, with the learned potential PET-MAD choosing the steps (134 atoms): 19,906 s on 16 vCPUs (Intel Xeon).", "search for the lowest product with the learned potential PET-MAD and D3(BJ) (134 atoms): 527 s on 16 vCPUs (AMD EPYC).", "first guesses at the step's saddles with the learned potential PET-MAD and D3(BJ) (134 atoms): 397 s on 16 vCPUs (AMD EPYC).", "relaxations with a learned potential, and not DFT (134 atoms): 42 s on one shared H100.", "checks of the proposed structures with the learned potential PET-MAD and D3(BJ) (134 atoms): 19 s on 8 vCPUs (AMD EPYC).", "rev-vdW-DF2 single point, with a search for lower electronic states, 3 runs (133 to 134 atoms): 57 to 82 s each on 16 vCPUs (AMD EPYC, Intel Xeon).", "RPBE single point, with a search for lower electronic states, 3 runs (133 to 134 atoms): 34 to 79 s each on 16 vCPUs (AMD EPYC).", "HSE06-D3(BJ) single point, with a search for lower electronic states, 2 runs (134 atoms): 18 s each on one H100.", "ωB97M-V single point, with a search for lower electronic states, 2 runs (134 atoms): 39 s each on one H100.", "rev-vdW-DF2 single point of a molecule in the DFT code, with a search for lower electronic states (1 atoms): 17 s on 8 vCPUs (AMD EPYC).", "RPBE single point of a molecule in the DFT code, with a search for lower electronic states (1 atoms): 8 s on 8 vCPUs (AMD EPYC).", "HSE06-D3(BJ) single point of a molecule in the DFT code, with a search for lower electronic states (1 atoms): 10 s on 8 vCPUs (AMD EPYC).", "HSE06-D3(BJ) single point, with a search for lower electronic states (133 atoms): 241 s on 16 vCPUs (AMD EPYC).", "rev-vdW-DF2 single points on 3 structures in the DFT code, with a search for lower electronic states, 2 runs (134 atoms): 296 to 461 s each on 16 vCPUs (Intel Xeon).", "RPBE single points on 3 structures in the DFT code, with a search for lower electronic states, 2 runs (134 atoms): 120 to 247 s each on 16 vCPUs (AMD EPYC, Intel Xeon).", "HSE06-D3(BJ) single points on 3 structures in the DFT code, with a search for lower electronic states, 2 runs (134 atoms): 43 to 67 s each on one H100.", "r²SCAN+rVV10 force constants by finite differences in the DFT code, 13 runs (133 to 134 atoms): 562 to 2,885 s each on 16 vCPUs (AMD EPYC, AMD EPYC 9755, Intel Xeon, Intel Xeon 6975P-C).", "r²SCAN+rVV10 force constants by finite differences in the DFT code (1 atoms): 24 s on 8 vCPUs (AMD EPYC).", "search for open lines to the bond with the learned potential PET-MAD and D3(BJ) (134 atoms): 1,081 s on 16 vCPUs (AMD EPYC).", "r²SCAN+rVV10 search for a direct attack in the DFT code, with the learned potential PET-MAD choosing the steps, 5 runs (134 atoms): 1,535 to 4,753 s each on 16 vCPUs (AMD EPYC, Intel Xeon).", "search for an intact product with the learned potential PET-MAD and D3(BJ) (134 atoms): 617 s on 16 vCPUs (Intel Xeon).", "r²SCAN+rVV10 search for a saddle and its ends in the DFT code, with the learned potential PET-MAD choosing the steps (134 atoms): 1,111 s on 16 vCPUs (AMD EPYC 9755).", "r²SCAN+rVV10 chain of points between two minima in the DFT code, with the learned potential PET-MAD choosing the steps (134 atoms): 740 s on 16 vCPUs (AMD EPYC 9755).", "ωB97M-V single point of a molecule in the DFT code, with a search for lower electronic states (1 atoms): 30 s on 8 vCPUs (AMD EPYC).", "ωB97M-V single point, with a search for lower electronic states (133 atoms): 1,545 s on 16 vCPUs (Intel Xeon).", "rev-vdW-DF2 single points on 4 structures in the DFT code, with a search for lower electronic states (134 atoms): 549 s on 16 vCPUs (Intel Xeon).", "RPBE single points on 4 structures in the DFT code, with a search for lower electronic states (134 atoms): 440 s on 16 vCPUs (Intel Xeon Platinum 8488C).", "HSE06-D3(BJ) single points on 4 structures in the DFT code, with a search for lower electronic states (134 atoms): 57 s on one H100.", "ωB97M-V single points on 4 structures in the DFT code, with a search for lower electronic states (134 atoms): 126 s on one H100.", "single points of a molecule or a capped cluster in HSE06-D3(BJ), ωB97M-V, r²SCAN+rVV10, in a triple-zeta basis, in the DFT code, 6 runs (1 to 11 atoms): 3 to 39 s each on 8 vCPUs (AMD EPYC).", "CCSD(T) of a molecule or a capped cluster in a triple-zeta basis, with MP2 in a quadruple-zeta one, in the DFT code, 5 runs (10 to 11 atoms): 59 to 267 s each on 16 vCPUs (AMD EPYC, AMD EPYC 9755).", "CCSD(T) of a molecule or a capped cluster in a triple-zeta basis, with MP2 in a quadruple-zeta one, in the DFT code (1 atoms): 5 s on 8 vCPUs (AMD EPYC)."]}